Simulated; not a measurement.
{"formula": "Sr2NiPt4Ga3", "space_group": "P-4m2", "property": "relaxed structure and formation energy", "method": {"name": "r²SCAN", "program": "our DFT code", "known_error": "On magnetic metals in our tests, it missed measured formation enthalpies by 0.08 eV per atom and volumes by 2% on average. Its competing phases and elements may have used any of our builds. Put on one zero, their energies agreed within 0.13 meV per atom in nine of ten, but about one magnetic run in fifty ended in another state."}, "notes": ["A learned potential took the relaxation's first steps, and DFT finished it. No distortion of lower symmetry was looked for, except any that an order of spins or orbitals brings, so the crystal may be unstable against one.", "The values with spin–orbit coupling rest on a further run, with no atom moved and the spins started along c. All the others leave it out. In our tests on six compounds, our DFT code and VASP differed by 0.01 eV per atom on average in the coupling's effect on the formation energy.", "The hull is built from a list of measured and predicted phases of these elements, in the same method. Most of those were relaxed by a learned potential and then loosely by DFT, which in a few left the potential's cell as it was.", "In our tests the cohesive energies of 22 transition metals missed by 0.4 eV per atom on average, and a compound carries its elements' errors in proportion.", "The states at the Fermi level are averaged over about 0.1 eV.", "A label such as Pt1 counts that element's sites, in the structure's order.", "Our list of phases has no other structure of this formula, so none was compared."], "caution": "Some of these results are doubtful; see the notes after them.", "values": {"formation_energy_eV_per_atom": -0.802, "energy_above_hull_meV_per_atom": 54, "cohesive_energy_eV_per_atom": 4.75, "band_gap_eV": 0.0, "states_at_fermi_level_per_eV_per_atom": 0.47, "unenhanced_sommerfeld_coefficient_mJ_per_K2_per_mol_of_atoms": 1.1, "density_g_per_cm3": 10.69, "volume_Å3_per_atom": 19.0, "magnetic_order": "ferromagnetic", "kind_of_order_is_decided_in_this_method": false, "net_moment_μB_per_formula_unit": 0.52, "formation_energy_with_spin_orbit_eV_per_atom": -0.778, "band_gap_with_spin_orbit_eV": 0.0, "dimensions_of_bonding": 3, "is_polar": false, "nearest_neighbours_Å": {"Pt–Ga": 2.51, "Ni–Pt": 2.54, "Sr–Pt": 3.2}, "neighbours": {"Sr": "8 Pt (4 at 3.20 and 4 at 3.47 Å), 6 Ga (4 at 3.26 and 2 at 3.34 Å) and 2 Ni at 3.34 Å", "Ni": "4 Pt at 2.54 Å, 4 Ga at 2.98 Å and 4 Sr at 3.34 Å [distorted cuboctahedron]", "Pt1 and Pt2": "4 Ga at 2.55 Å, 4 Pt at 2.98 Å and 4 Sr at 3.47 Å [distorted cuboctahedron]", "Pt3": "3 Ga (1 at 2.51 and 2 at 2.54 Å), 2 Ni at 2.54 Å and 4 Sr at 3.20 Å", "Ga1": "4 Pt at 2.54 Å, 4 Ni at 2.98 Å and 4 Sr at 3.34 Å [distorted cuboctahedron]", "Ga2": "5 Pt (1 at 2.51 and 4 at 2.55 Å) and 4 Sr at 3.26 Å"}, "lowest_mixture_of_other_formulas": [{"formula": "SrPt3Ga2", "space_group": "P6/mmm", "share_of_atoms": 0.533, "formation_energy_eV_per_atom": -0.947, "structure_is_by_analogy": true}, {"formula": "Sr2Pt2Ga", "space_group": "C2/c", "share_of_atoms": 0.222, "formation_energy_eV_per_atom": -0.946, "structure_is_by_analogy": true}, {"formula": "Ni3Ga", "space_group": "Pm-3m", "share_of_atoms": 0.133, "formation_energy_eV_per_atom": -0.278, "structure_is_from": "the Materials Project"}, {"formula": "SrPt2Ga2", "space_group": "P4/nmm", "share_of_atoms": 0.111, "formation_energy_eV_per_atom": -0.935, "structure_is_from": "Alexandria"}], "energy_above_that_mixture_meV_per_atom": 54}, "structure": {"cell": {"a": 4.214, "c": 10.698}, "sites": [["Sr", "2g", 0, 0.5, 0.2425], ["Ni", "1a", 0, 0, 0], ["Pt", "1c", 0.5, 0.5, 0.5], ["Pt", "1d", 0, 0, 0.5], ["Pt", "2g", 0, 0.5, 0.8677], ["Ga", "1b", 0.5, 0.5, 0], ["Ga", "2g", 0, 0.5, 0.6335]], "relaxed_in": "r²SCAN", "before_relaxation": {"source": "a calculated one from the Alexandria database", "space_group": "P-4m2", "cell": {"a": 4.23, "c": 10.904}, "sites": [["Sr", "2g", 0, 0.5, 0.2418], ["Ni", "1a", 0, 0, 0], ["Pt", "1c", 0.5, 0.5, 0.5], ["Pt", "1d", 0, 0, 0.5], ["Pt", "2g", 0, 0.5, 0.8651], ["Ga", "1b", 0.5, 0.5, 0], ["Ga", "2g", 0, 0.5, 0.6336]]}}, "notes_on_the_results": {"notes": ["The formation energy is relative to fcc Sr (ferromagnetic in r²SCAN, unlike the real metal; the moments lower that metal by about 8 meV per Sr atom), ferromagnetic fcc Ni, fcc Pt and α-Ga.", "The magnetic order is undecided, since the lowest states are too close to rank with confidence. DFT often gives a metal weak moments that the real one lacks, so this one's may not be real.", "Its states at the Fermi level have no value with spin–orbit coupling, since the ground state and the further runs with it and without it don't all have the same net moment, which may or may not be the coupling's doing."]}, "run_times": {"relaxation_and_ground_state": ["The learned potential PET-OMat, first guess at the structure, which DFT may not use (10 atoms): 11 s on 4 vCPUs (AMD EPYC).", "Our DFT code, r²SCAN single point, 8 runs (10 atoms): from 17 s (196 k-points, light settings) to 63 s (432 k-points, spin-polarised) on 4 vCPUs (AMD EPYC), summing to 4.3 min.", "Our DFT code, r²SCAN single point, 7 runs (spin-polarised): from 19 s (10 atoms, 512 k-points, light settings) to 99 s (20 atoms, 288 k-points) on 16 vCPUs (AMD EPYC), summing to 5.2 min.", "Our DFT code, r²SCAN relaxation (10 atoms, 196 k-points, spin-polarised, 5 steps): 19 s on 16 vCPUs (AMD EPYC).", "Our DFT code, r²SCAN single point, 4 runs (spin-polarised): from 35 s (20 atoms, 100 k-points, light settings) to 9.8 min (40 atoms, 128 k-points, light settings) on 16 vCPUs (AMD EPYC), summing to 18 min.", "Our DFT code, r²SCAN relaxation (20 atoms, 240 k-points, spin-polarised, 4 steps): 9.3 min on 32 vCPUs (AMD EPYC).", "Our DFT code, r²SCAN single point with band energies (10 atoms, 576 k-points, bands at 115 k-points, spin-polarised): 36 s on 16 vCPUs (AMD EPYC).", "Our DFT code, r²SCAN single point with density of states, 2 runs (10 atoms, 147 k-points, 1,176-point k-mesh for the density of states, spin-polarised): 21 to 27 s each on 16 vCPUs (AMD EPYC).", "Our DFT code, r²SCAN+SOC single point with density of states (10 atoms, 147 k-points, 1,176-point k-mesh for the density of states): 53 s on 16 vCPUs (AMD EPYC).", "Together these used 12 vCPU-hours."]}}